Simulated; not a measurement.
{"formula": "La2O3", "space_group": "Ia-3", "property": "point defect", "of": {"defect": "Mg on La's site", "site": ["La", "8a", 0, 0, 0]}, "method": {"name": "r²SCAN supercell at one k-point, searched from several starting structures in PBEsol, relaxed in VASP, given its energies by single points in our DFT code, corrected for its size, and set against HSE06's band edges, with VASP's changes of energy in a larger supercell of 160 atoms", "program": "VASP 6.6.1 for the supercells' structures, with our DFT code for their energies, our DFT code for the band edges and the permittivity, and pydefect 0.10.1 for the correction", "known_error": "Twenty-four acceptors' levels were 0.26 eV from measured ones on average, and mostly too deep; formation energies were 0.5 eV off for Schottky and Frenkel pairs, nearly all in halides, and a like calculation of neutral oxygen vacancies was 0.8 eV off; those tests had no larger supercell, with which 21 acceptors' error fell from 0.22 to 0.16 eV. All those tests but the oxygen vacancies' had VASP's energies for the supercells, and not our DFT code's. The cells weren't relaxed again in our DFT code, which would usually change the energies only slightly. A capture's relaxation and emission peak are more sensitive to that."}, "notes": ["The remaining notes are on the crystal's structure and ground state.", "The gap in r²SCAN is typically 20 to 30% too narrow, by our tests."], "caution": "Some of these results are doubtful; see the notes after them.", "structure": {"cell": {"a": 11.379}, "sites": [["La", "8a", 0, 0, 0], ["La", "24d", 0.2789, 0, 0.25], ["O", "48e", 0.102, 0.1393, 0.6285]], "relaxed_in": "r²SCAN", "starting_structure": "a calculated one from the Materials Project"}, "values": {"host_band_gap_eV": 4.92, "stable_charges": [2, 1, -1], "transition_levels": [{"charges": "+2/+1", "above_valence_band_eV": 0.72, "below_conduction_band_eV": 4.2}, {"charges": "+1/-1", "above_valence_band_eV": 1.17, "below_conduction_band_eV": 3.76}], "formation_energy_with_fermi_level_at_valence_band_top_eV": {"+2": 1.07, "+1": 1.79, "0": 3.15, "-1": 4.12}, "formation_energy_with_fermi_level_in_mid_gap_eV": 1.66, "growth_for_these_energies": {"favours_the_defect": "most", "chemical_potentials_from_elements_at_0_K_eV": {"Mg": -4.85, "La": -7.55}, "in_equilibrium_with": ["O₂ gas at 1000 K and 1 bar", "solid MgO from the Materials Project"]}, "unpaired_electrons": {"+2": 1, "+1": 0, "-1": 0}, "capture_of_a_carrier": {"charge_before": 0, "captures": "electron", "zero_phonon_line_eV": 3.96, "relaxation_energy_eV": 1.41, "mean_phonon_energy_meV": 47, "huang_rhys_factor": null, "classical_barrier_to_nonradiative_capture_eV": null, "emission_peak_if_radiative_eV": 2.55, "emission_width_at_300_K_eV": 0.71}}, "ground_state": {"method": "r²SCAN", "program": "our DFT code", "energy_above_hull_meV_per_atom": 0, "magnetic_order": "none"}, "notes_on_the_results": {"notes": ["Charges from +3 to −1 were calculated, in a supercell of 80 atoms whose images lie 11.4 Å apart. There, at one mean-value k-point, away from Γ, VASP relaxed 44 defect structures with PBEsol, and then, with r²SCAN, the best at each charge that the defect held. A relaxation stops, often at its first step in the second functional, once it is predicted to gain under 4 meV more in the first or 8 meV in the second, and that gain is counted. One that runs out of steps may have up to 50 meV left. The size correction (after Kumagai and Oba) uses a static permittivity of 17.3. Each of two sites of La had its own search through the charges. The numbers here are for the site La1, on which the defect costs least in r²SCAN, to within 0.05 eV, at a charge of +1.", "Aligned by the mean electrostatic potential, HSE06's valence-band top lies 0.67 eV below r²SCAN's, and its conduction-band bottom 0.35 eV above r²SCAN's, whose gap is 3.90 eV with the supercell's settings. Unless it is said below, a deep level stays put while those edges move, so its depth changes by that edge's shift.", "The formation energies and levels are from single points in our DFT code with r²SCAN, at the same k-point, on the structures that VASP relaxed: the perfect cell's and the defect's at charges of +3, +2, +1, 0 and −1. The elements' energies are our DFT code's too, as the chemical potentials are. The structures, the spins, the orbitals that decide which states count, the changes in the larger supercell and the relaxation that follows a capture are VASP's. So are r²SCAN's own gap and band edges above. Any other structure's energy is VASP's, plus the two codes' difference at the nearest of those charges.", "With r²SCAN, VASP also relaxed the states that are stable or nearly so in a larger supercell, of 160 atoms whose images lie 16.1 Å apart, and corrected them likewise. That changed their energies by +0.06 eV at +2, −0.05 eV at +1, +0.01 eV at 0 and +0.03 eV at −1. The results include those changes, while the structures, the relaxation that follows a capture and any other state's energy are the first cell's. Counting from the valence-band top, the first cell alone gave (+2/+1) at 0.83 eV; (+1/−1) at 1.12 eV. A still larger cell might move (+2/+1) by up to as much again, either way.", "The level (+1/−1) takes more than one electron at once (negative U), and there the charge 0 lies 0.20 eV higher.", "At a charge of −1, it has 6 O at 2.28 to 2.43 Å, where La had 6 O at 2.45 Å. At a charge of +1, it has 6 O at 2.04 to 2.64 Å, where La had 6 O at 2.45 Å, and lies 0.4 Å off the site, and 2 O atoms have moved 0.8 to 0.9 Å towards the defect's site. At a charge of +2, with one unpaired electron and 89% of the atoms' spin on three O, it has 4 O at 1.97 to 2.05 Å, where La had 6 O at 2.45 Å (of which 2 O are now 2.70 to 2.92 Å away), and lies 0.7 Å off the site, and one O atom has moved 1.6 Å towards the defect's site.", "At a charge of 0 the defect can capture an electron from the conduction-band bottom, which frees 3.96 eV. The atoms then move, by 4.0 amu^½ Å in mass-weighted distance, and give 1.41 eV to phonons, so the emission peaks at 2.55 eV. Of that relaxation, 0.33 eV is the correction for the cell's size, mostly for the ions' polarisation beyond it. The motion and its forces are only those within the cell. By the forces that set off that motion, the phonons' mean energy is 47 meV. That makes the band 0.61 eV wide at half its height in the cold, and 0.71 eV at 300 K. The classical barrier to capture and the Huang–Rhys factor are too sensitive to the small forces that were left on the initial structure to be given. Any error in HSE06's gap passes into these energies. This capture is at the level (0/−1), 0.97 eV above the valence-band top and 3.96 eV below the conduction-band bottom. That isn't among the levels above, since the state at a charge of 0 misses being stable by 0.20 eV where it comes nearest. In that state, with one unpaired electron and 89% of the atoms' spin on two O, it has 5 O at 2.07 to 2.26 Å, where La had 6 O at 2.45 Å (of which 1 O is now 3.01 Å away), and lies 0.3 Å off the site. Stiff modes rule the phonons' mean energy, so a Huang–Rhys factor made from it would be a lower bound. In our tests in GaN, this method's emission peaks were 0.15 to 0.9 eV too low.", "Much of the conduction-band bottom lies on La, whose 4f levels r²SCAN misplaces, so the defect's levels are less sure than usual.", "The levels on the other site are only for information, and are from r²SCAN's energies in the first supercell, counted from HSE06's valence-band top. On La2 it costs 0.09 eV more in mid-gap, and has (+2/+1) at 0.74 eV; (+1/−1) at 1.20 eV.", "With the Fermi level at the valence-band top, the formation energy is 2.32 eV at a charge of +3. By these runs that charge is never stable, and in a larger cell the defect may not keep it.", "O₂ is taken as no richer than at 1000 K and 1 bar, and all else is at 0 K. With the Fermi level less than 0.80 eV below the conduction-band bottom its energy is below zero, so it would form until it had pushed the Fermi level back.", "Places off the site weren't searched at a charge of −1, and so small an ion may lie lower at one. This Mg has no valence electron left to give once the defect's charge is −1, so at +1 the further holes are on the host's atoms, some of which may have formed a new bond. Only the nearest neighbours are listed, so longer bonds may be left out. An element's sites are numbered in the order in which the structure lists them. HSE06 often makes so wide a gap too narrow, by a few tenths of an eV or, in the widest, by over 2 eV, so levels may lie further from one edge or both than is given, and one just inside the true gap may be missed. The edges' error also passes into the formation energies of charged states, and of those with a shallow or localised carrier.", "Another form of this crystal is 3 meV per atom lower, so this one may be unstable to a distortion that this supercell can't hold."]}, "run_times": {"this_property": ["Our DFT code, r²SCAN single point, 7 runs: from 14 s (40 atoms, 3×3×3 k-mesh) to 4.5 min (80 atoms, 1 k-point, spin-polarised, charged cell) on 4 vCPUs, summing to 15 min.", "Our DFT code, HSE06 single point with band energies (40 atoms, 2×2×2 k-mesh, bands at 2 k-points): 3.7 min on 16 vCPUs (AMD EPYC).", "Our DFT code, r²SCAN single point with band energies (40 atoms, 3×3×3 k-mesh, bands at 4 k-points): 11 s on 16 vCPUs (AMD EPYC).", "Our DFT code, r²SCAN DFPT Γ-point phonons, permittivity and Born charges with their ground state (40 atoms, 3×3×3 k-mesh, further k-points of its own for the field's response): 2.3 min on 16 vCPUs (AMD EPYC).", "pydefect, finite-size charge corrections, 50 runs: 2 to 3 s each on 4 vCPUs, summing to 1.9 min.", "Its runs, timed or not, include those on the perfect crystal, and any on an element, but not those behind its hull of competing phases."]}}